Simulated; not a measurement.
{"formula": "Ba2AlNbO6", "space_group": "Fm-3m", "property": "point defect", "of": {"defect": "Al on Nb's site"}, "method": {"name": "r²SCAN supercell at one k-point, searched from several starting structures in PBEsol, relaxed in VASP, given its energies by single points in our DFT code, corrected for its size, and set against HSE06's band edges", "program": "VASP 6.6.1 for the supercells' structures, with our DFT code for their energies, our DFT code for the band edges and the permittivity, and pydefect 0.10.1 for the correction", "known_error": "This sort of defect wasn't checked systematically, but donors' levels deeper than 0.1 eV were 0.4 eV from measured ones on average, and anion vacancies' 0.6 eV, and localised holes were up to 0.8 eV too deep; formation energies were 0.5 eV off for Schottky and Frenkel pairs, nearly all in halides, and a like calculation of neutral oxygen vacancies was 0.8 eV off. All those tests but the oxygen vacancies' had VASP's energies for the supercells, and not our DFT code's. The cells weren't relaxed again in our DFT code, which would usually change the energies only slightly. A capture's relaxation and emission peak are more sensitive to that."}, "notes": ["Only the nearest neighbours are listed, so longer bonds may be left out. In such a compound of Nb, HSE06's gap may be too wide as well as too narrow, and the levels' depths err with it. The edges' error also passes into the formation energies of charged states, and of those with a shallow or localised carrier.", "The remaining notes are on the crystal's structure and ground state.", "In a wide-gap oxide of Ti, V, Nb, Ta, Mo or W, the gap in r²SCAN is typically 0 to 15% below the measured edge of absorption, by our tests."], "caution": "Some of these results are doubtful; see the notes after them.", "values": {"host_band_gap_eV": 4.49, "stable_charges": null, "transition_levels": [{"charges": "+1/-1", "above_valence_band_eV": null, "below_conduction_band_eV": null}, {"charges": "-1/-2", "above_valence_band_eV": 1.29, "below_conduction_band_eV": 3.2, "kind": "hole localised at the defect"}], "formation_energy_with_fermi_level_at_valence_band_top_eV": {"+1": null, "-1": 4.14, "-2": 5.42}, "formation_energy_with_fermi_level_in_mid_gap_eV": 0.94, "growth_for_these_energies": {"favours_the_defect": "most", "chemical_potentials_from_elements_at_0_K_eV": {"Al": -7.07, "Nb": -9.2}, "in_equilibrium_with": ["the phases into which the crystal would decompose, in its place", "O₂ gas at 1000 K and 1 bar", "solid BaAl₂O₄ from the Materials Project", "solid Ba₅Nb₄O₁₅ from the Materials Project", "solid Ba₄AlNbO₈ (structure by analogy)"]}, "opposite_growth": {"chemical_potentials_from_elements_at_0_K_eV": {"Al": -2.15, "Nb": -1.0}, "in_equilibrium_with": ["the phases into which the crystal would decompose, in its place", "solid BaAl₂O₄ from the Materials Project", "solid Ba₅Nb₄O₁₅ from the Materials Project", "solid Ba₄AlNbO₈ (structure by analogy)", "solid Ba₇Nb₆O₂₁ (structure by analogy)"], "adds_to_formation_energy_eV": 3.28}, "unpaired_electrons": {"+1": 1, "-1": 1, "-2": 0}, "capture_of_a_carrier": {"charge_before": -1, "captures": "electron", "zero_phonon_line_eV": 3.2, "relaxation_energy_eV": 0.89, "mean_phonon_energy_meV": 59, "huang_rhys_factor": 15.1, "classical_barrier_to_nonradiative_capture_eV": 1.49, "emission_peak_if_radiative_eV": 2.31, "emission_width_at_300_K_eV": 0.6}}, "structure": {"cell": {"a": 7.976}, "sites": [["Ba", "8c", 0.25, 0.25, 0.25], ["Al", "4a", 0, 0, 0], ["Nb", "4b", 0.5, 0.5, 0.5], ["O", "24e", 0.2476, 0, 0]], "relaxed_in": "r²SCAN", "starting_structure": "a calculated one from the Alexandria database"}, "ground_state": {"method": "r²SCAN", "program": "our DFT code", "energy_above_hull_meV_per_atom": 10, "magnetic_order": "none"}, "notes_on_the_results": {"notes": ["Charges from +4 to −2 were calculated, in a supercell of 60 atoms whose images lie 9.8 Å apart. There, at one mean-value k-point, away from Γ, VASP relaxed 25 defect structures with PBEsol, and then, with r²SCAN, the best at each charge that the defect held. A relaxation stops, often at its first step in the second functional, once it is predicted to gain under 4 meV more in the first or 8 meV in the second, and that gain is counted. One that runs out of steps may have up to 50 meV left. The size correction (after Kumagai and Oba) uses a static permittivity of 28.", "Aligned by the mean electrostatic potential, HSE06's valence-band top lies 0.78 eV below r²SCAN's, and its conduction-band bottom 0.31 eV above r²SCAN's, whose gap is 3.40 eV with the supercell's settings. Unless it is said below, a deep level stays put while those edges move, so its depth changes by that edge's shift.", "The formation energies and levels are from single points in our DFT code with r²SCAN, at the same k-point, on the structures that VASP relaxed: the perfect cell's and the defect's at charges of +4, +2, +1, 0, −1 and −2, and also as the trapped hole distorts it. The elements' energies are our DFT code's too, as the chemical potentials are. The structures, the spins, the orbitals that decide which states count and the relaxation that follows a capture are VASP's. So are r²SCAN's own gap and band edges above, and the energy by which the perfect crystal traps a carrier, which therefore compares only roughly with the energies here.", "The level (+1/−1) isn't settled, since if the localised hole comes out too deep, it comes out too near the valence band. At the level (−1/−2) the hole is localised on a single O (one with 2 Al and 4 Ba neighbours). Its energy is taken from the orbital that it empties, in the distorted cell with that orbital filled, since r²SCAN would spread it out, and moves with the valence-band top from r²SCAN to HSE06.", "At a charge of −2, it has 6 O at 2.02 Å, where Nb had 6 O at 2.01 Å. At a charge of +1, with one unpaired electron and 50% of the atoms' spin on two O, it has 6 O at 1.78 to 2.06 Å, where Nb had 6 O at 2.01 Å, and lies 0.4 Å off the site, and 2 O atoms have moved 0.7 Å towards the defect's site, and two O have formed a bond of 1.52 Å. At a charge of −1 the defect has the localised hole. 64% of its orbital is on one O, with 17% in all on two more O nearby. The first O's 2 bonds to Al, of 1.92 to 2.02 Å, lengthen by between 0.04 and 0.16 Å, and its 4 bonds to Ba, of 2.74 Å, lengthen by 0.05 Å.", "These energies put the crystal 10 meV per atom above its competing phases of other formulas, which is within the functional's error, so it is taken as level with them, which narrows the chemical potentials' range or fixes them.", "At a charge of −1 the defect can capture an electron from the conduction-band bottom, which frees 3.20 eV. The atoms then move, by 1.7 amu^½ Å in mass-weighted distance, and give 0.89 eV to phonons, so the emission peaks at 2.31 eV. Of that relaxation, 0.39 eV is the correction for the cell's size, mostly for the ions' polarisation beyond it. The motion and its forces are only those within the cell. By the forces that set off that motion, the phonons' mean energy is 59 meV, and so the Huang–Rhys factor is 15. That makes the band 0.54 eV wide at half its height in the cold, and 0.60 eV at 300 K. The two states' parabolas cross 1.5 eV up, which is the classical barrier to capture without light. Any error in HSE06's gap passes into these energies. Stiff modes rule the phonons' mean energy, so the Huang–Rhys factor is a lower bound. The electron is taken from its band's edge, though by this method it first traps itself in this crystal, by 0.45 eV, which would lower the zero-phonon line by as much. In our tests in GaN, this method's emission peaks were 0.15 to 0.9 eV too low.", "This method gives each carrier all of its band edge's move from r²SCAN to HSE06, or none of it, though a carrier may really take a part. Carriers that several atoms near the defect share are given none, which may leave the calculated state too low at a charge of +1 and 0. Carriers in a wide orbital are given all of it, which raises the calculated state by 3.1 eV at a charge of +4 and 1.6 eV at +2, and may be too much. So the energy at a charge of +4, +2, +1 or 0 turns on that, and isn't settled. That leaves the list of stable charges and the level (+1/−1) unsettled.", "By this method a hole also traps itself in the perfect crystal, by 0.30 eV, so no more than the rest of its depth binds it to the defect.", "O₂ is taken as no richer than at 1000 K and 1 bar, and all else is at 0 K. With the Fermi level near enough to the conduction-band bottom its energy is below zero, so it would form until it had pushed the Fermi level back.", "With two or more holes, this defect may have a lower structure than the search found, since two O atoms can then bond, and not every pair was tried. So the values that this is likeliest to change aren't given, and the others are for the structures that were found."]}, "run_times": {"this_property": ["Our DFT code, r²SCAN single point (10 atoms, 4×4×4 k-mesh): 4 s on 4 vCPUs (AMD EPYC).", "Our DFT code, HSE06 single point (10 atoms, 4×4×4 k-mesh): 10 s on 16 vCPUs (AMD EPYC).", "Our DFT code, r²SCAN single point with band energies (10 atoms, 5×5×5 k-mesh, bands at 4 k-points): 6 s on 4 vCPUs (AMD EPYC).", "Our DFT code, r²SCAN DFPT Γ-point phonons, permittivity and Born charges with their ground state (10 atoms, 4×4×4 k-mesh, further k-points of its own for the field's response): 22 s on 4 vCPUs (AMD EPYC).", "pydefect, finite-size charge corrections, 32 runs: 2 to 4 s each on 4 vCPUs (AMD EPYC), summing to 72 s.", "Our DFT code, r²SCAN single point, 8 runs (60 atoms, 1 k-point): from 34 s (charged cell) to 1.7 min on 4 vCPUs (Intel Xeon), summing to 7.9 min.", "Our DFT code, r²SCAN single point with band energies (10 atoms, 5×5×5 k-mesh, bands at 16 k-points): 9 s on 4 vCPUs (Intel Xeon).", "Its runs, timed or not, include those on the perfect crystal, and any on an element, but not those behind its hull of competing phases."]}}